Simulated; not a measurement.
{"property": "cleavage", "host": "HfSi2", "host_structure": "C49", "plane": "(1 1 0)", "series": ["The cleavage of C49 HfSi2", "The cleavage of C49 crystals on (1 1 0)"], "definition": "The work of separation is the energy to part the crystal at a cut, per unit area, and so is the sum of the two new faces' energies. The rigid one moves the two sides apart with no atom relaxed, and the traction is its slope with the opening. The cut is the one with the lowest relaxed work that was found in the plane's own cell, and the lowest work also counts any wider cell that was searched. Griffith's toughness is the stress intensity at which a sharp mode-I crack on this plane releases the lowest work, by anisotropic elasticity in plane strain. It is given as a range over the directions of the crack's front. It leaves out lattice trapping and plastic flow, so a ductile metal's real toughness is far higher. The z axis is the plane's normal, so a slab's upper face is (1 1 0).", "method": "r²SCAN in VASP 6.6.1 (a patched build), on 30 atoms that are 17.7 Å thick, in a cell of 3.64 × 7.52 Å, with about 12.5 Å of vacuum once they're apart. The learned potential PET-MAD ranked 14 cuts of the plane's own cell, and searched the lowest for other forms, in 170 relaxations from shakes and bursts of heat. It searched 3 doubled cells likewise, for reconstructions and stepped cuts, in 1418 more. r²SCAN then relaxed the starts that are listed, and every value and structure here is DFT's. No atom was added or removed, and a reconstruction of a longer period would be missed. Proposed forms in which a layer peels off were left out, since in a metastable crystal they begin another phase. So were clean faces on which the search's heat or hard shakes had put an atom on another element's site, or sunk one metal below another, which takes diffusion. The slab's middle, with 8 of its atoms, was held as in the crystal. The rest was relaxed on 20 k-points, and the energy is on 54 k-points, with Methfessel–Paxton smearing of 0.2 eV and, where its faces differ, a dipole correction. A relaxation had that only if the slab has a gap and its two vacuum levels differ by over 1 eV. The closed cell has the same points in the plane, and its cut was opened by lengthening its third vector, with fewer points along that as it opens, which can move the curve's tail by up to 3% of the work. All values are from plane waves to 600 eV and the PAW datasets Hf_sv_GW and Si. Stresses were corrected for the basis's Pulay stress. Moments, parallel on each face, were tried on any d elements among the atoms that lose bonds. A magnetic state is given if it's over 4 meV lower, so where moments are just setting in, a traction can be too high by a few per cent of the peak. PBEsol, RPBE and r²SCAN+rVV10 repeated the key energies, and the traction at r²SCAN's peak, as single points on its structures, strained to their own lattices, but for r²SCAN+rVV10, which is on r²SCAN's. The other functionals had the starting moments of r²SCAN's magnetic states, and tried no others. Bader's charges are from critic2. Neighbours are listed out to 3.15 Å, or to 1.22 times the nearest one's distance if that is more, and gaps are those on the k-mesh. There is no spin–orbit coupling, zero-point motion or temperature.", "known_errors": "The main method missed its check against published measurements, most of them taken from abstracts or at second hand: Griffith's toughness was off by 64% (1.3 MPa√m) at the median of 12 measured planes of metallic crystals, and too low in 9, as plastic flow adds to the real one, and the order was right in 60% of the pairs whose measurements differ by over 30%. The plane of lowest toughness was one that is seen to cleave most readily in 36 of 47 crystals. In a sample of planes, a finer k-mesh or a thicker slab moved the work by under 1%, but by 3% where a face reconstructs deeply. Single points in a second code, our DFT code, on the same structures gave most works within 2%, and all within about 4%. With dispersion a slab still attracts its images: twice the vacuum raised such functionals' works by up to 0.013 J/m², which is 3% of a layered crystal's. A harder search of the wider cells was then added wherever a wider form competes, except in metallic elements, but such a plane may have a still lower one. The traction is that of the cut of the lowest rigid work, and on the learned potential another cut's peak is over 10% lower in 4% of planes.", "doubts": ["Some of these results are doubtful; see the notes after them."], "rigid_work_of_separation_J_per_m2": {"r2SCAN": 4.18, "PBEsol": 4.4, "RPBE": 3.55, "r2SCAN+rVV10": 4.64}, "relaxed_work_of_separation_J_per_m2": {"r2SCAN": 3.77, "PBEsol": 4.17, "RPBE": 3.22, "r2SCAN+rVV10": 4.25}, "relaxed_work_of_separation_in_a_wider_cell_J_per_m2": {"r2SCAN": 3.63, "PBEsol": 4.07, "RPBE": 3.09, "r2SCAN+rVV10": 4.12}, "agreement_on_the_lowest_work": "The methods span 1.03 J/m², or 28% of their mean size.", "peak_traction_GPa": {"r2SCAN": 26.3, "PBEsol": 27.3, "RPBE": 23.3, "r2SCAN+rVV10": 27.2}, "agreement_on_the_traction": "The methods span 4 GPa, or 15% of their mean size.", "opening_at_the_peak_r2SCAN_ang": 0.6, "Griffith_toughness_r2SCAN_MPa_sqrt_m": [0.94, 0.99], "stiffness_along_the_normal_r2SCAN_GPa": 267, "cut": {"bonds_broken_in_the_cell": "2 Si–Si of 2.58 Å, 4 Hf–Si of 2.69 Å, 2 Hf–Si of 2.79 Å, 2 Hf–Si of 2.95 Å", "outermost_atoms": "1 Si on both faces", "gap_between_its_atomic_planes_ang": 0.7, "bonds_broken_per_nm2": 36.5, "rigid_work_per_broken_bond_r2SCAN_eV": 0.71}, "perfect_crystal_r2SCAN": {"space_group": "Cmcm (63)", "conventional_cell_to_which_the_indices_refer": {"a_ang": 3.656, "b_ang": 14.596, "c_ang": 3.642}, "atoms": [{"element": "Si", "neighbours_ang": "2 Si at 2.390, 4 Hf at 2.693, 2 Hf at 2.952", "bader_charge_e": -0.86}, {"element": "Si", "neighbours_ang": "4 Si at 2.580, 4 Hf at 2.785", "bader_charge_e": -0.55}, {"element": "Hf", "neighbours_ang": "4 Si at 2.693, 4 Si at 2.785, 2 Si at 2.952", "bader_charge_e": 1.41}]}, "rigid_opening_r2SCAN": {"columns": ["opening_ang", "energy_J_per_m2", "traction_GPa", "largest_moment_muB"], "rows": ["0 | 0.0 | -0.04 | –", "0.15 | 0.109 | 13.6 | –", "0.3 | 0.38 | 21.7 | –", "0.45 | 0.739 | 25.5 | –", "0.6 | 1.13 | 26.3 | –", "0.8 | 1.642 | 24.7 | –", "1.05 | 2.218 | 21.3 | –", "1.4 | 2.874 | 16.2 | –", "1.9 | 3.514 | 9.47 | –", "2.6 | 3.925 | 3.22 | 0.19", "3.6 | 4.105 | 0.9 | 0.24", "apart | 4.18 | – | 0.27"]}, "starts_on_the_coarser_mesh_r2SCAN": [{"start": "the rigid cut", "work_J_per_m2": 3.92}, {"start": "the rigid cut", "cut": {"bonds_broken_in_the_cell": "2 Si–Si of 2.58 Å, 4 Hf–Si of 2.69 Å, 2 Hf–Si of 2.79 Å, 2 Hf–Si of 2.95 Å", "outermost_atoms": "1 Hf on both faces", "gap_between_its_atomic_planes_ang": 0.75}, "work_J_per_m2": 3.86}, {"start": "the rigid cut", "cut": {"bonds_broken_in_the_cell": "2 Si–Si of 2.39 Å, 2 Si–Si of 2.58 Å, 4 Hf–Si of 2.69 Å, 4 Hf–Si of 2.79 Å, 2 Hf–Si of 2.95 Å", "outermost_atoms": "1 Si on both faces", "shape": "the sides interlock by 0.70 Å"}, "work_J_per_m2": 4.88}, {"start": "the potential's lowest", "work_J_per_m2": 3.79}, {"start": "the potential's lowest", "work_J_per_m2": 4.17}, {"start": "a trial of moments", "work_J_per_m2": 3.77, "ended": "as the one given"}, {"start": "a shake of the best", "work_J_per_m2": 3.77}, {"start": "the potential's lowest", "cells": 2, "work_J_per_m2": 3.64}, {"start": "the potential's lowest", "cells": 2, "cut": "another, which is stepped", "work_J_per_m2": 3.74}, {"start": "a trial of moments", "cells": 2, "work_J_per_m2": 3.63, "ended": "as the one given"}], "relaxed_slab_r2SCAN": {"work_function_eV": {"upper_face": 4.34, "lower_face": 5.15}, "moment_muB_per_cell": 1.02, "outermost_atoms_of_the_upper_face": [{"element": "Si", "depth_ang": 0.0, "moved_outwards_ang": -0.08, "moved_sideways_ang": 0.05, "neighbours_ang": "2 Si at 2.464, 1 Hf at 2.747, 2 Hf at 2.790", "bader_charge_e": -0.65, "moment_muB": 0.0}, {"element": "Hf", "depth_ang": 0.53, "moved_outwards_ang": -0.1, "moved_sideways_ang": 0.05, "neighbours_ang": "2 Si at 2.614, 1 Si at 2.670, 2 Si at 2.790, 1 Si at 2.849", "bader_charge_e": 1.19, "moment_muB": 0.27}, {"element": "Hf", "depth_ang": 1.25, "moved_outwards_ang": -0.07, "moved_sideways_ang": 0.01, "neighbours_ang": "2 Si at 2.650, 1 Si at 2.730, 1 Si at 2.747, 2 Si at 2.767, 1 Si at 2.960", "bader_charge_e": 1.28, "moment_muB": 0.21}, {"element": "Si", "depth_ang": 1.61, "moved_outwards_ang": 0.08, "moved_sideways_ang": 0.01, "neighbours_ang": "2 Si at 2.464, 2 Si at 2.638, 1 Hf at 2.670, 2 Hf at 2.767, 1 Hf at 2.878", "bader_charge_e": -0.6, "moment_muB": 0.0}, {"element": "Si", "depth_ang": 2.38, "moved_outwards_ang": 0.01, "moved_sideways_ang": 0.05, "neighbours_ang": "2 Si at 2.391, 2 Hf at 2.614, 2 Hf at 2.691, 1 Hf at 2.960, 1 Hf at 2.975", "bader_charge_e": -0.99, "moment_muB": 0.0}], "outermost_atoms_of_the_lower_face": [{"element": "Si", "depth_ang": 0.0, "moved_outwards_ang": 0.34, "moved_sideways_ang": 2.44, "neighbours_ang": "2 Si at 2.328, 1 Si at 2.366, 1 Hf at 2.818", "bader_charge_e": -0.06, "moment_muB": 0.0}, {"element": "Si", "depth_ang": 0.61, "moved_outwards_ang": 0.1, "moved_sideways_ang": 0.38, "neighbours_ang": "2 Si at 2.328, 1 Hf at 2.678, 2 Hf at 2.879", "bader_charge_e": -0.66, "moment_muB": 0.0}, {"element": "Si", "depth_ang": 1.45, "moved_outwards_ang": -0.04, "moved_sideways_ang": 0.02, "neighbours_ang": "1 Si at 2.366, 2 Si at 2.508, 2 Hf at 2.775, 1 Hf at 2.836", "bader_charge_e": -0.58, "moment_muB": 0.0}, {"element": "Hf", "depth_ang": 1.97, "moved_outwards_ang": -0.05, "moved_sideways_ang": 0.01, "neighbours_ang": "2 Si at 2.646, 1 Si at 2.678, 1 Si at 2.758, 2 Si at 2.775, 1 Si at 2.901", "bader_charge_e": 1.45, "moment_muB": 0.0}], "structure": {"cell_ang": [[3.642, 0.0, 0.0], [0.0, 7.524, 0.0], [0.0, 0.0, 29.5]], "atoms_ang": ["Si -0.910 1.243 5.916", "Si -2.731 -0.072 6.528", "Si -0.910 3.115 7.364", "Hf -2.731 5.143 7.885", "Hf -0.910 -6.933 8.657", "Si -2.731 -4.894 9.020", "Si -0.910 -2.088 9.781", "Si -2.731 -0.617 10.188", "Si -0.910 2.195 10.882", "Hf -2.731 4.243 11.390", "Hf -0.910 -7.823 12.143", "Si -2.731 -5.757 12.645", "Si -0.910 -2.971 13.343", "Si -2.731 -1.470 13.719", "Si -0.910 1.316 14.417", "Hf -2.731 3.361 14.929", "Hf -0.910 -8.690 15.679", "Si -2.731 -6.646 16.191", "Si -0.910 -3.859 16.889", "Si -2.731 -2.368 17.261", "Si -0.910 0.425 17.987", "Hf -2.731 2.483 18.492", "Hf -0.910 -9.581 19.200", "Si -2.731 -7.521 19.739", "Si -0.910 -4.703 20.471", "Si -2.731 -3.193 20.823", "Si -0.910 -0.456 21.592", "Hf -2.731 1.595 21.956", "Hf -0.910 -10.421 22.675", "Si -2.731 -8.375 23.205"]}}, "slab_in_the_wider_cell_r2SCAN": {"cell": "3.64 × 15.05 Å", "sort": "a reconstruction of the same cut", "work_function_eV": {"upper_face": 4.56, "lower_face": 5.15}, "moment_muB_per_cell": 0.66, "outermost_atoms_of_the_upper_face": [{"element": "Si", "depth_ang": 0.0, "neighbours_ang": "1 Si at 2.276, 2 Hf at 2.921, 2 Hf at 3.112", "bader_charge_e": -0.4, "moment_muB": 0.0}, {"element": "Si", "depth_ang": 0.27, "neighbours_ang": "2 Si at 2.461, 3 Hf at 2.777", "bader_charge_e": -0.65, "moment_muB": 0.0}, {"element": "Si", "depth_ang": 0.49, "neighbours_ang": "1 Si at 2.358, 2 Hf at 2.711, 2 Hf at 2.757", "bader_charge_e": -0.87, "moment_muB": 0.0}, {"element": "Hf", "depth_ang": 0.76, "neighbours_ang": "2 Si at 2.609, 1 Si at 2.693, 2 Si at 2.776, 1 Si at 2.849", "bader_charge_e": 1.23, "moment_muB": 0.27}, {"element": "Hf", "depth_ang": 1.41, "neighbours_ang": "2 Si at 2.688, 2 Si at 2.703, 1 Si at 2.780, 2 Si at 2.921, 1 Si at 3.102", "bader_charge_e": 1.32, "moment_muB": 0.07}], "outermost_atoms_of_the_lower_face": [{"element": "Si", "depth_ang": 0.0, "neighbours_ang": "2 Si at 2.328, 1 Si at 2.366, 1 Hf at 2.816", "bader_charge_e": -0.06, "moment_muB": 0.0}, {"element": "Si", "depth_ang": 0.01, "neighbours_ang": "2 Si at 2.325, 1 Si at 2.368, 1 Hf at 2.811", "bader_charge_e": -0.06, "moment_muB": 0.0}, {"element": "Si", "depth_ang": 0.61, "neighbours_ang": "2 Si at 2.328, 1 Hf at 2.680, 2 Hf at 2.879", "bader_charge_e": -0.66, "moment_muB": 0.0}, {"element": "Si", "depth_ang": 0.61, "neighbours_ang": "2 Si at 2.325, 1 Hf at 2.681, 2 Hf at 2.878", "bader_charge_e": -0.66, "moment_muB": 0.0}, {"element": "Si", "depth_ang": 1.45, "neighbours_ang": "1 Si at 2.366, 2 Si at 2.509, 2 Hf at 2.772, 1 Hf at 2.830", "bader_charge_e": -0.59, "moment_muB": 0.0}], "structure": {"cell_ang": [[3.642, 0.0, 0.0], [0.0, 15.047, 0.0], [0.0, 0.0, 29.5]], "atoms_ang": ["Si -0.910 1.248 5.915", "Si -2.731 -0.068 6.525", "Si -0.910 3.115 7.369", "Hf -2.731 5.142 7.879", "Hf -0.910 -6.927 8.658", "Si -2.731 -4.891 9.021", "Si -0.910 -2.080 9.780", "Si -2.731 -0.608 10.190", "Si -0.910 2.196 10.884", "Hf -2.731 4.246 11.388", "Hf -0.910 -7.820 12.141", "Si -2.731 -5.757 12.645", "Si -0.910 -2.971 13.343", "Si -2.731 -1.470 13.719", "Si -0.910 1.316 14.417", "Hf -2.731 3.361 14.929", "Hf -0.910 -8.690 15.679", "Si -2.731 -6.646 16.191", "Si -0.910 -3.859 16.889", "Si -2.731 -2.384 17.234", "Si -0.910 0.451 17.914", "Hf -2.731 2.504 18.493", "Hf -0.910 -9.614 19.215", "Si -2.731 -7.526 19.750", "Si -0.910 -4.269 20.590", "Si -0.910 -4.145 22.945", "Si -0.910 -0.385 21.163", "Hf -2.731 1.394 22.027", "Hf -0.910 -10.456 22.680", "Si -2.731 -8.419 23.174", "Si -0.910 8.770 5.923", "Si -2.731 7.458 6.529", "Si -0.910 10.643 7.372", "Hf -2.731 12.669 7.884", "Hf -0.910 0.593 8.654", "Si -2.731 2.629 9.026", "Si -0.910 5.438 9.777", "Si -2.731 6.912 10.186", "Si -0.910 9.721 10.887", "Hf -2.731 11.771 11.385", "Hf -0.910 -0.297 12.140", "Si -2.731 1.766 12.645", "Si -0.910 4.553 13.343", "Si -2.731 6.054 13.719", "Si -0.910 8.840 14.417", "Hf -2.731 10.884 14.929", "Hf -0.910 -1.166 15.679", "Si -2.731 0.878 16.191", "Si -0.910 3.664 16.889", "Si -2.731 5.168 17.271", "Si -0.910 7.986 18.023", "Hf -2.731 10.052 18.603", "Hf -0.910 -2.037 19.086", "Si -2.731 -0.038 19.644", "Si -0.910 2.720 20.532", "Si -2.731 4.261 20.841", "Si -0.910 7.046 21.571", "Hf -2.731 9.140 21.983", "Hf 0.911 -2.376 21.868", "Si -0.910 -0.400 23.439"]}}, "notes_on_the_results": {"doubts": ["From either of two starts, a single point for PBEsol's value kept under half the moments of the state that it repeats, so it may be another magnetic state's.", "From either of two starts, a single point for RPBE's value kept under half the moments of the state that it repeats, so it may be another magnetic state's.", "r²SCAN gave the host's atoms at the faces moments of up to 0.27 μB, though the crystal isn't a magnet. It tends to overstate metals' magnetism.", "The wider slab's relaxation reaches its held middle, whose bonds changed by up to 4.9% and whose forces reach 0.3 eV/Å. So a thicker slab may give a lower work.", "Atoms over 2 Å below the wider slab's faces moved by up to 3.0 Å, which in a metastable crystal may begin another phase. Part of the gain would then be the crystal's, and grow with the slab's thickness."]}, "run_times": ["r²SCAN relaxation of the crystal, in VASP (6 atoms): 1,056 s on 32 vCPUs (AMD EPYC).", "a search of cuts and their faces on the learned potential PET-MAD (30 atoms): 421 s on 16 vCPUs (Intel Xeon).", "r²SCAN relaxation of a slab, in VASP, 11 runs (30 to 60 atoms): 672 to 5,253 s each on 32 vCPUs (AMD EPYC, Intel Xeon).", "r²SCAN trial of moments, in VASP (30 atoms): 805 s on 32 vCPUs (Intel Xeon).", "r²SCAN relaxation of a slab, from a shake, in VASP (30 atoms): 1,412 s on 32 vCPUs (Intel Xeon).", "r²SCAN single point of a slab, in VASP, 7 runs (30 to 60 atoms): 480 to 8,879 s each on 32 vCPUs (AMD EPYC, Intel Xeon).", "r²SCAN single point of the closed cell, in VASP (30 atoms): 387 s on 32 vCPUs (Intel Xeon).", "r²SCAN single point of a partly opened cut, in VASP, 10 runs (30 atoms): 459 to 2,043 s each on 32 vCPUs (AMD EPYC, Intel Xeon).", "PBEsol relaxation of the crystal, in VASP (6 atoms): 187 s on 32 vCPUs (Intel Xeon).", "PBEsol single point of the closed cell, in VASP (30 atoms): 171 s on 32 vCPUs (AMD EPYC).", "PBEsol single point of a slab, in VASP, 8 runs (30 to 60 atoms): 1,223 to 10,506 s each on 32 vCPUs (AMD EPYC, Intel Xeon).", "PBEsol single point of a partly opened cut, in VASP (30 atoms): 278 s on 32 vCPUs (Intel Xeon).", "RPBE relaxation of the crystal, in VASP (6 atoms): 178 s on 32 vCPUs (AMD EPYC).", "RPBE single point of the closed cell, in VASP (30 atoms): 171 s on 32 vCPUs (AMD EPYC).", "RPBE single point of a slab, in VASP, 7 runs (30 to 60 atoms): 1,041 to 10,620 s each on 32 vCPUs (AMD EPYC, Intel Xeon).", "RPBE single point of a partly opened cut, in VASP (30 atoms): 238 s on 32 vCPUs (AMD EPYC).", "r²SCAN+rVV10 single point of the closed cell, in VASP (30 atoms): 631 s on 32 vCPUs (AMD EPYC).", "r²SCAN+rVV10 single point of a slab, in VASP, 4 runs (30 to 60 atoms): 1,829 to 10,078 s each on 32 vCPUs (AMD EPYC, Intel Xeon).", "r²SCAN+rVV10 single point of a partly opened cut, in VASP (30 atoms): 476 s on 32 vCPUs (AMD EPYC).", "a search of faces in a wider cell on the learned potential PET-MAD, 6 runs (60 atoms): 573 to 1,590 s each on 16 vCPUs (AMD EPYC, Intel Xeon).", "r²SCAN phonons and stiffness of the unstrained crystal, in VASP (36 atoms): 3,408 s on 32 vCPUs (Intel Xeon)."]}